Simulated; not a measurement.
{"formula": "C11H16N2O2SiW", "space_group": "P-1", "property": "electric field gradients and quadrupole couplings", "method": {"name": "r²SCAN+rVV10", "program": "dft", "known_error": "In our tests on 74 crystals, 83 quadrupole couplings of various elements lay typically 10% from the measured ones, and within 25% four times in five, though small ones can be far off."}, "notes": ["The gradients are for atoms at rest. Vzz is the tensor's principal value of largest size. A coupling is the size of eQVzz/h, for the isotope's tabulated quadrupole moment Q (Stone, IAEA, INDC(NDS)-0833, 2021). A site's number counts its element's sites in the structure's order.", "Spin–orbit coupling is left out, which can move the gradients at and beside W. In our tests it moved some heavy elements' by next to nothing, and Bi's in Bi₂Se₃ by over half.", "We haven't compared a gradient at W with measurement, so the known error doesn't cover it.", "Our tests had no ²H, and no ¹⁴N in a molecule. Where water or a CH₃, NH₃ or NH₄ group turns, a measured coupling is an average, and can be far smaller.", "The remaining notes are on the crystal's structure and ground state.", "In a crystal of molecules, the gap in r²SCAN+rVV10 was typically 35 to 45% narrower than by G₀W₀ in our tests."], "caution": "Some of these results are doubtful; see the notes after them.", "structure": {"cell": {"a": 6.224, "b": 10.512, "c": 10.741, "alpha": 103.82, "beta": 95.32, "gamma": 93.74}, "sites": [["N", "2i", 0.0326, 0.3276, 0.1859], ["N", "2i", 0.1687, 0.3707, 0.2757], ["H", "2i", 0.0724, 1.0006, 0.1452], ["H", "2i", 0.174, 0.4079, 0.9078], ["H", "2i", 0.2076, 0.752, 0.4633], ["H", "2i", 0.1779, 0.8709, 0.6066], ["H", "2i", 0.1933, 0.7054, 0.6102], ["H", "2i", 0.1635, 0.4389, 0.6875], ["H", "2i", 0.2323, 0.0298, 0.4691], ["H", "2i", 0.2409, 0.6176, 0.1943], ["H", "2i", 0.2796, 0.1714, 0.9362], ["H", "2i", 0.2832, 0.1835, 0.2598], ["H", "2i", 0.2283, 0.1161, 0.6316], ["H", "2i", 0.212, 0.5026, 0.5541], ["H", "2i", 0.3959, 0.8724, 0.229], ["H", "2i", 0.4566, 0.3194, 0.3557], ["H", "2i", 0.4239, 0.4377, 0.6338], ["H", "2i", 0.4617, 0.1331, 0.5524], ["W", "2i", 0.149, 0.7407, 0.9659], ["Si", "2i", 0.1706, 0.2629, 0.4853], ["C", "2i", 0.0684, 0.3179, 0.8814], ["C", "2i", 0.0637, 0.8976, 0.1449], ["C", "2i", 0.1235, 0.1935, 0.8978], ["C", "2i", 0.1298, 0.7697, 0.5523], ["C", "2i", 0.1525, 0.6958, 0.1714], ["C", "2i", 0.2342, 0.8296, 0.1898], ["C", "2i", 0.2882, 0.2777, 0.3312], ["C", "2i", 0.2849, 0.1228, 0.5397], ["C", "2i", 0.2499, 0.4248, 0.6021], ["C", "2i", 0.315, 0.8646, 0.8945], ["C", "2i", 0.3888, 0.6339, 0.9193], ["O", "2i", 0.4154, 0.9402, 0.8543], ["O", "2i", 0.4681, 0.43, 0.1043]], "relaxed_in": "r²SCAN+rVV10", "starting_structure": "a measured one from the Crystallography Open Database"}, "values": {"sites": {"N1": {"Vzz_1e21_V_per_m2": -2.87, "asymmetry": 0.9, "Vzz_axis": "at 33° to its shortest bond (to N)", "isotope": "14N", "quadrupole_coupling_size_MHz": 1.42, "highest_NQR_line_MHz": 1.38}, "N2": {"Vzz_1e21_V_per_m2": -6.12, "asymmetry": 0.51, "Vzz_axis": "at 58° to its shortest bond (to N)", "isotope": "14N", "quadrupole_coupling_size_MHz": 3.03, "highest_NQR_line_MHz": 2.66}, "H1": {"Vzz_1e21_V_per_m2": 2.94, "asymmetry": 0.05, "isotope": "2H", "quadrupole_coupling_size_MHz": 0.203, "highest_NQR_line_MHz": 0.155}, "H2": {"Vzz_1e21_V_per_m2": 2.94, "asymmetry": 0.05, "isotope": "2H", "quadrupole_coupling_size_MHz": 0.203, "highest_NQR_line_MHz": 0.155}, "H3": {"Vzz_1e21_V_per_m2": 2.86, "asymmetry": 0.03, "isotope": "2H", "quadrupole_coupling_size_MHz": 0.198, "highest_NQR_line_MHz": 0.15}, "H4": {"Vzz_1e21_V_per_m2": 2.86, "asymmetry": 0.03, "isotope": "2H", "quadrupole_coupling_size_MHz": 0.197, "highest_NQR_line_MHz": 0.149}, "H5": {"Vzz_1e21_V_per_m2": 2.87, "asymmetry": 0.03, "isotope": "2H", "quadrupole_coupling_size_MHz": 0.198, "highest_NQR_line_MHz": 0.15}, "H6": {"Vzz_1e21_V_per_m2": 2.89, "asymmetry": 0.03, "isotope": "2H", "quadrupole_coupling_size_MHz": 0.2, "highest_NQR_line_MHz": 0.151}, "H7": {"Vzz_1e21_V_per_m2": 2.85, "asymmetry": 0.03, "isotope": "2H", "quadrupole_coupling_size_MHz": 0.197, "highest_NQR_line_MHz": 0.149}, "H8": {"Vzz_1e21_V_per_m2": 2.88, "asymmetry": 0.05, "isotope": "2H", "quadrupole_coupling_size_MHz": 0.199, "highest_NQR_line_MHz": 0.152}, "H9": {"Vzz_1e21_V_per_m2": 2.91, "asymmetry": 0.05, "isotope": "2H", "quadrupole_coupling_size_MHz": 0.201, "highest_NQR_line_MHz": 0.153}, "H10": {"Vzz_1e21_V_per_m2": 2.73, "asymmetry": 0.09, "isotope": "2H", "quadrupole_coupling_size_MHz": 0.189, "highest_NQR_line_MHz": 0.146}, "H11": {"Vzz_1e21_V_per_m2": 2.82, "asymmetry": 0.03, "isotope": "2H", "quadrupole_coupling_size_MHz": 0.195, "highest_NQR_line_MHz": 0.148}, "H12": {"Vzz_1e21_V_per_m2": 2.86, "asymmetry": 0.02, "isotope": "2H", "quadrupole_coupling_size_MHz": 0.198, "highest_NQR_line_MHz": 0.149}, "H13": {"Vzz_1e21_V_per_m2": 2.96, "asymmetry": 0.06, "isotope": "2H", "quadrupole_coupling_size_MHz": 0.205, "highest_NQR_line_MHz": 0.157}, "H14": {"Vzz_1e21_V_per_m2": 2.78, "asymmetry": 0.09, "isotope": "2H", "quadrupole_coupling_size_MHz": 0.192, "highest_NQR_line_MHz": 0.148}, "H15": {"Vzz_1e21_V_per_m2": 2.83, "asymmetry": 0.03, "isotope": "2H", "quadrupole_coupling_size_MHz": 0.196, "highest_NQR_line_MHz": 0.148}, "H16": {"Vzz_1e21_V_per_m2": 2.88, "asymmetry": 0.03, "isotope": "2H", "quadrupole_coupling_size_MHz": 0.199, "highest_NQR_line_MHz": 0.151}, "W": {"Vzz_1e21_V_per_m2": 9.22, "asymmetry": 0.61}, "Si": {"Vzz_1e21_V_per_m2": 2.33, "asymmetry": 0.26}, "C1": {"Vzz_1e21_V_per_m2": 2.54, "asymmetry": 0.3}, "C2": {"Vzz_1e21_V_per_m2": 2.39, "asymmetry": 0.29}, "C3": {"Vzz_1e21_V_per_m2": 2.49, "asymmetry": 0.28}, "C4": {"Vzz_1e21_V_per_m2": -1.06, "asymmetry": 0.2}, "C5": {"Vzz_1e21_V_per_m2": 2.65, "asymmetry": 0.32}, "C6": {"Vzz_1e21_V_per_m2": 1.95, "asymmetry": 0.45}, "C7": {"Vzz_1e21_V_per_m2": 3.8, "asymmetry": 0.38}, "C8": {"Vzz_1e21_V_per_m2": -1.09, "asymmetry": 0.1}, "C9": {"Vzz_1e21_V_per_m2": -1.06, "asymmetry": 0.14}, "C10": {"Vzz_1e21_V_per_m2": -5.71, "asymmetry": 0.03}, "C11": {"Vzz_1e21_V_per_m2": -5.81, "asymmetry": 0.11}, "O1": {"Vzz_1e21_V_per_m2": -1.55, "asymmetry": 0.33, "isotope": "17O", "quadrupole_coupling_size_MHz": 0.961, "highest_NQR_line_MHz": 0.283}, "O2": {"Vzz_1e21_V_per_m2": -2.02, "asymmetry": 0.57, "isotope": "17O", "quadrupole_coupling_size_MHz": 1.25, "highest_NQR_line_MHz": 0.354}}}, "ground_state": {"method": "r²SCAN+rVV10", "program": "dft", "energy_above_hull_meV_per_atom": 343, "magnetic_order": "none"}, "notes_on_the_results": {"notes": ["By Löwdin's projections, N1's p orbital along the axis of Vzz holds 1.26 electrons, and the two across it 1.21 each on average; N2's p orbital along the axis of Vzz holds 1.44 electrons, and the two across it 1.13 each on average. These counts move charge from anions to cations, so they compare only between sites with like neighbours, and to about 0.03 electron. In our tests such counts followed large changes of a gradient, but not always those of about 10%.", "Where the asymmetry is near 1, Vzz's sign and axis say little.", "The remaining notes are on the crystal's structure and ground state.", "Its volume ends 6% smaller than in the measured structure from which it began. The calculation leaves out thermal and zero-point expansion."]}, "run_times": {"this_property": ["r²SCAN+rVV10 single point with electric field gradients (66 atoms, 60 k-points): 21 s on 16 vCPUs (AMD EPYC).", "r²SCAN+rVV10 single point (66 atoms, 60 k-points): 63 s on 16 vCPUs (Intel Xeon).", "Together these used 22 vCPU-minutes."]}}